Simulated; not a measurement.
{"formula": "Rb3Cd2F7", "space_group": "I4/mmm", "property": "relaxed structure and formation energy", "method": {"name": "r²SCAN", "program": "dft", "known_error": "On oxides and halides in our tests, it missed measured formation enthalpies by 0.07 eV per atom and volumes by 1% on average. Its competing phases and elements may have used any of our builds. Put on one zero, their energies agreed within 0.13 meV per atom in nine of ten, but about one magnetic run in fifty ended in another state."}, "notes": ["A learned potential took the relaxation's first steps, and DFT finished it. No distortion of lower symmetry was looked for, except any that an order of spins or orbitals brings, so the crystal may be unstable against one.", "The hull is built from a list of measured and predicted phases of these elements, in the same method. Most of those were relaxed by a learned potential and then loosely by DFT, which in a few left the potential's cell as it was.", "A label such as Rb1 counts that element's sites, in the structure's order.", "The formation energy is relative to bcc Rb, hcp Cd and F₂ molecules.", "Our list of phases has no other structure of this formula, so none was compared.", "The gap of a halide in r²SCAN is typically 25 to 35% too narrow, by our tests."], "structure": {"cell": {"a": 4.416, "c": 22.637}, "sites": [["Rb", "2a", 0, 0, 0], ["Rb", "4e", 0, 0, 0.1844], ["Cd", "4e", 0, 0, 0.402], ["F", "2b", 0, 0, 0.5], ["F", "4e", 0, 0, 0.3048], ["F", "8g", 0, 0.5, 0.0957]], "relaxed_in": "r²SCAN", "before_relaxation": {"source": "a calculated one, made by putting other elements into a structure from the Materials Project or the Crystallography Open Database and relaxing it with the learned potential PET-OMat", "space_group": "I4/mmm", "cell": {"a": 4.507, "c": 23.124}, "sites": [["Rb", "2a", 0, 0, 0], ["Rb", "4e", 0, 0, 0.1849], ["Cd", "4e", 0, 0, 0.4021], ["F", "2b", 0, 0, 0.5], ["F", "4e", 0, 0, 0.3051], ["F", "8g", 0, 0.5, 0.096]]}}, "values": {"formation_energy_eV_per_atom": -2.743, "energy_above_hull_meV_per_atom": 0, "cohesive_energy_eV_per_atom": 3.62, "band_gap_eV": 4.34, "gap_is_direct": false, "least_direct_gap_eV": 5.43, "density_g_per_cm3": 4.62, "volume_Å3_per_atom": 18.39, "magnetic_order": "none", "dimensions_of_bonding": 3, "is_polar": false, "nearest_neighbours_Å": {"Cd–F": 2.2, "Rb–F": 2.73}, "neighbours": {"Rb1": "12 F (8 at 3.09 and 4 at 3.12 Å) [RbF₁₂ cuboctahedron]", "Rb2": "9 F (1 at 2.73, 4 at 2.98 and 4 at 3.13 Å)", "Cd": "6 F (1 at 2.20, 4 at 2.21 and 1 at 2.22 Å) [CdF₆ octahedron]", "F1": "2 Cd at 2.22 Å (180° apart) and 4 Rb at 3.12 Å", "F2": "1 Cd at 2.20 Å and 5 Rb (1 at 2.73 and 4 at 3.13 Å)", "F3": "2 Cd at 2.21 Å (177° apart) and 4 Rb (2 at 2.98 and 2 at 3.09 Å)"}, "shortest_distances_of_other_pairs_Å": {"Rb–Cd": 3.68}, "lowest_mixture_of_other_formulas": [{"formula": "Rb4Cd3F10", "space_group": "I4/mmm", "share_of_atoms": 0.708, "formation_energy_eV_per_atom": -2.734, "structure_is_from": "Alexandria"}, {"formula": "Rb2CdF4", "space_group": "I4/mmm", "share_of_atoms": 0.292, "formation_energy_eV_per_atom": -2.763, "structure_is_by_analogy": true}], "energy_above_that_mixture_meV_per_atom": -1}, "notes_on_the_results": {"notes": ["Through its 6 F, Cd shares corners with 5 Cd (Cd–F–Cd 177 to 180°). That count leaves out Rb.", "The relaxed crystal is itself among the listed phases, one from OQMD.", "No moments survive from a start with parallel spins.", "The band gap is indirect, from the zone-boundary point k = (0.5, 0.5, 0.5) to Γ. The least direct gap lies at Γ. Here k is in the reciprocal axes of the conventional cell."]}, "run_times": {"relaxation_and_ground_state": ["r²SCAN single point, 2 runs (12 atoms): 14 s (49 k-points, spin-polarised) and 18 s (243 k-points) on 4 vCPUs (Intel Xeon).", "r²SCAN relaxation (12 atoms, 49 k-points, 4 steps): 14 s on 4 vCPUs (Intel Xeon).", "r²SCAN single point with band energies, 2 runs (12 atoms, 49 k-points): 11 s (bands at 12 k-points) and 20 s (bands at 47 k-points) on 4 vCPUs (Intel Xeon).", "Together these used 5.1 vCPU-minutes."]}}